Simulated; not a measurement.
{"formula": "MgAl2", "space_group": "I4_1/amd", "property": "surface energy and work function", "of": {"face": "(1 0 1)", "termination": "Mg, with Al at 0.33 Å, Mg at 0.67 Å and Al at 1.02 Å beneath it as cut"}, "method": {"name": "r²SCAN on a slab", "program": "dft", "known_error": "In our r²SCAN tests, work functions were 0.2 eV too low on average and up to 0.7 (37 faces of 16 crystals), and five elements' mean surface energies within 21% of measurement; compounds' are untested."}, "notes": ["The surface stress is rough: in our test on one face of a metal, it went from 0.8 to 1.9 N/m with the mesh and the thickness.", "The cut breaks 26.7 Mg–Al (2.90 to 2.99 Å), 17.2 Al–Al (2.90 to 2.99 Å) and 5.7 Mg–Mg (2.99 Å) bonds per nm², for the two new faces together.", "The slab is bare and stoichiometric. A learned potential (PET-OMat) chose its cut and starting positions, from which r²SCAN relaxed it. A reconstruction may have been missed, and no other thickness was tried.", "The remaining notes are on the crystal's structure and ground state.", "A real form can lie above another if it is made at high pressure or temperature. DFT can also misrank two forms, as r²SCAN puts rutile above anatase, and hcp Co above bcc."], "caution": "The crystal's structure or ground state is in some doubt; see the notes after the results.", "values": {"surface_energy_J_per_m2": 0.94, "work_function_eV": 3.76, "tensile_surface_stress_averaged_over_directions_N_per_m": 1.9, "outer_atoms_move_out_from_slab_middle_A": {"Mg": -0.01}}, "structure": {"origin_choice": 2, "cell": {"a": 4.142, "c": 24.957}, "sites": [["Mg", "8e", 0, 0.25, 0.2932], ["Al", "8e", 0, 0.25, 0.1255], ["Al", "8e", 0, 0.25, 0.7931]], "relaxed_in": "r²SCAN", "starting_structure": "a calculated one from the Materials Project", "slab": {"atoms": 36, "thickness_A": 12.3, "surface_cell": {"a": 4.14, "b": 12.82, "gamma": 99.3}}}, "ground_state": {"method": "r²SCAN", "program": "dft", "energy_above_hull_meV_per_atom": 35, "magnetic_order": "none"}, "notes_on_the_results": {"notes": ["Another cut of this face gives 0.93 J/m².", "The remaining notes are on the crystal's structure and ground state.", "The crystal lies 35 meV per atom above another structure of this formula, one from the Materials Project in space group P6_3/mmc."]}, "run_times": {"this_property": ["The learned potential PET-OMat, first guess at the structure, which DFT may not use (12 atoms): 11 s on 4 vCPUs (AMD EPYC).", "The learned potential PET-OMat, screening and relaxations of candidate slabs, 3 runs (at most 112 atoms): from 61 s (1 face) to 3.5 min (14 faces) on 16 vCPUs, summing to 6.0 min.", "r²SCAN relaxation in a fixed cell, 5 runs (cell with vacuum): from 11 s (12 atoms, 81 k-points, 4 steps) to 40 s (36 atoms, 27 k-points, 4 steps) on 16 vCPUs (AMD EPYC), summing to 2.1 min.", "r²SCAN single point (12 atoms, 196 k-points, cell with vacuum): 29 s on 4 vCPUs (AMD EPYC).", "r²SCAN single point, 7 runs: from 22 s (12 atoms, 1,176 k-points) to 73 s (36 atoms, 56 k-points, cell with vacuum) on 16 vCPUs (AMD EPYC), summing to 4.8 min.", "Together these used 3.5 vCPU-hours.", "These runs were for 5 cuts of its faces together."]}}